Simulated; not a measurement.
{"formula": "Rb2TlInCl4", "space_group": "P2/m", "property": "effective masses", "method": {"name": "r²SCAN+rVV10 without spin–orbit coupling or phonons, as the bare bands' conductivity masses, averaged over each edge's carriers at 300 K", "program": "The DFT code and BoltzTraP2 26.3.1", "known_error": "We have no test on bands as narrow as its holes', whose masses depend strongly on the functional, and whose real carriers often hop as small polarons, while in our tests the electrons' masses of 12 semiconductors were 8% off HSE06's."}, "notes": ["A carrier's mass is the harmonic mean over directions.", "The distance to the next band is the least at one k-point, among the states within 0.1 eV of the edge.", "Spin–orbit coupling on its heavy atoms can change the masses markedly.", "Coordinates of k are in the reciprocal axes of the conventional cell.", "The remaining notes are on the crystal's structure and ground state.", "Without spin–orbit coupling, the gap in r²SCAN+rVV10 of a halide of Tl or Pb is typically about 10% too narrow.", "With spin–orbit coupling a gap in r²SCAN+rVV10 is usually too narrow, so it needn't be nearer the real one than the gap without."], "structure": {"cell": {"a": 7.876, "b": 4.57, "c": 7.912, "beta": 109.58}, "sites": [["Rb", "1a", 0, 0, 0], ["Rb", "1f", 0, 0.5, 0.5], ["Tl", "1e", 0.5, 0.5, 0], ["In", "1g", 0.5, 0, 0.5], ["Cl", "2m", 0.2547, 0, 0.7508], ["Cl", "2n", 0.2551, 0.5, 0.2523]], "relaxed_in": "r²SCAN+rVV10", "starting_structure": "a calculated one from the Alexandria database"}, "values": {"electron_mass_mₑ": 0.51, "electron_masses_by_direction_mₑ": {"along b": 0.46, "along c": 0.46, "normal to the bc plane": 0.64}, "electron_density_of_states_mass_mₑ": 0.5, "effective_density_of_conduction_states_at_300_K_per_cm3": 8.8e+18, "conduction_bottom_at": "zone-boundary point k = (0.5, 0, 0)", "distance_to_the_next_conduction_band_eV": 0.58, "hole_mass_mₑ": 5.1, "hole_masses_by_direction_mₑ": {"along b": 4.2, "at 4° from [10−1]": 5.2, "at 3° from [101]": 6.5}, "hole_density_of_states_mass_mₑ": 6.4, "effective_density_of_valence_states_at_300_K_per_cm3": 4.1e+20, "valence_top_at": "zone-boundary point k = (0, 0.5, 0.5)", "distance_to_the_next_valence_band_eV": 0.73}, "ground_state": {"method": "r²SCAN+rVV10", "program": "dft", "energy_above_hull_meV_per_atom": 67, "magnetic_order": "none"}, "run_times": {"this_property": ["r²SCAN+rVV10 single point with band energies, 5 runs (8 atoms, 32 k-points): from 9 s (bands at 72 k-points) to 19 s (bands at 320 k-points) on 16 vCPUs (Intel Xeon), summing to 73 s.", "BoltzTraP2, band interpolation and Boltzmann transport (8 atoms, 2 bands, 502 irreducible k-points): 4 s on 4 vCPUs (AMD EPYC).", "Together these used 20 vCPU-minutes."]}}